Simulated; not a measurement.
{"formula": "LiTlCdO3", "space_group": "P2_1/m", "property": "band gap", "method": {"name": "HSE06, without phonons or spin–orbit coupling, but for the values that name the coupling", "program": "dft", "known_error": "In our tests on 31 oxides and halides of Zn, Cd, Ga, In, Ge, Sn or Sb, HSE06's gap was nearly always narrower than the measured one, by 0.55 eV on average."}, "notes": ["The change that spin–orbit coupling makes to the gap is from HSE06 made self-consistent with it."], "structure": {"cell": {"a": 5.855, "b": 3.286, "c": 7.733, "beta": 91.4}, "sites": [["Li", "2e", 0.1936, 0.25, 0.0052], ["Tl", "2e", 0.5827, 0.25, 0.3012], ["Cd", "2e", 0.9214, 0.25, 0.6767], ["O", "2e", 0.2594, 0.25, 0.5095], ["O", "2e", 0.6023, 0.25, 0.832], ["O", "2e", 0.9102, 0.25, 0.1583]], "relaxed_in": "r²SCAN", "starting_structure": "a calculated one from the Alexandria database"}, "values": {"band_gap_eV": 1.45, "gap_type": "direct", "valence_top_at": "Γ", "conduction_bottom_at": "Γ", "least_direct_gap_eV": 1.45, "band_gap_with_spin_orbit_eV": 1.45, "least_direct_gap_with_spin_orbit_eV": 1.45}, "ground_state": {"method": "r²SCAN", "program": "dft", "energy_above_hull_meV_per_atom": 48, "band_gap_eV": 0.67, "band_gap_with_spin_orbit_eV": 0.66, "magnetic_order": "none"}, "run_times": {"this_property": ["HSE06 single point with band energies (12 atoms, 96 k-points, bands at 5 k-points): 37 s on 16 vCPUs (Intel Xeon).", "HSE06 single point (12 atoms, 30 k-points): 9 s on 16 vCPUs (Intel Xeon).", "HSE06+SOC single point (12 atoms, 30 k-points): 51 s on 16 vCPUs (Intel Xeon).", "Together these used 26 vCPU-minutes."]}}